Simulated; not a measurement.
{"formula": "Ba2MnTiO6", "space_group": "R-3m", "property": "dielectric response", "method": {"name": "r²SCAN+U (U = 1.7 eV on Mn and 1.4 eV on Ti) finite displacements for the vibrations and the Born charges, by forces and Berry phases, and HSE06 perturbation theory for the electronic permittivity, at 0 K, in its magnetic order and averaged over that order's domains", "program": "dft", "known_error": "In our tests of this method on magnetic insulators in which HSE06 gave a value, most of them with a U, the electronic permittivity was typically 5% from the measured one (12 crystals, whose mean errors reached 10%), and the static one typically 7% (15, many measured at room temperature, whose mean errors reached 21%)."}, "notes": ["The indices and the reflectance, at normal incidence, hold well below the gap and above the vibrations, and the polarisability is by Clausius and Mossotti's relation. A single permittivity is a mean over directions, and the single index and the reflectance follow from the mean electronic permittivity. The principal indices are listed lowest first, and the birefringence is their spread.", "Tensors have x along a and y in the plane of a and b, and a Born tensor is that of the atom at its site's listed position, with a row for each direction of the field. An element's sites are numbered in the structure's order.", "The listed frequencies are harmonic, at Γ and transverse, with each degenerate set given once. Stability away from Γ wasn't calculated.", "The remaining notes are on the crystal's structure and ground state.", "In our tests on oxides, the gap in r²SCAN with a U missed measured ones by 0.5 eV on average, and was about as often too wide as too narrow.", "r²SCAN+U can choose the wrong magnetic order, or give one to a crystal that really has none."], "caution": "Some of these results are doubtful; see the notes after them.", "values": {"static_permittivity": 33.1, "electronic_permittivity": 5.31, "ionic_permittivity": 27.7, "refractive_index": 2.3, "principal_refractive_indices": [2.254, 2.254, 2.402], "birefringence": 0.147, "reflectance_below_the_gap": 0.156, "electronic_polarisability_Å3_per_formula_unit": 18.4, "static_permittivity_tensor": [[30.1, 0, 0], [0, 30.1, 0], [0, 0, 39.0]], "electronic_permittivity_tensor": [[5.08, 0, 0], [0, 5.08, 0], [0, 0, 5.77]], "born_charges_e": [{"site": "Ba1", "mean": 2.89, "tensor": [[3.0, 0, 0], [0, 3.0, 0], [0, 0, 2.67]]}, {"site": "Ba2", "mean": 2.91, "tensor": [[3.02, 0, 0], [0, 3.02, 0], [0, 0, 2.68]]}, {"site": "Mn1", "mean": 5.55, "tensor": [[5.86, 0, 0], [0, 5.86, 0], [0, 0, 4.93]]}, {"site": "Mn2", "mean": 3.57, "tensor": [[2.25, 0, 0], [0, 2.25, 0], [0, 0, 6.22]]}, {"site": "Ti", "mean": 5.98, "tensor": [[5.35, 0, 0], [0, 5.35, 0], [0, 0, 7.24]]}, {"site": "O1", "mean": -2.51, "tensor": [[-2.34, 0.44, 0.09], [0.44, -1.82, -0.05], [0.16, -0.09, -3.36]]}, {"site": "O2", "mean": -2.94, "tensor": [[-3.76, 1.21, -1.44], [1.21, -2.36, 0.83], [-1.56, 0.9, -2.69]]}], "infrared_active_frequencies_cm-1": [97, 99, 126, 155, 170, 242, 267, 287, 317, 356, 405, 435, 441, 473, 491, 547, 634, 698], "permittivity_that_each_adds": [0.31, 0.61, 1.14, 8.69, 0.13, 3.87, 8.53, 0.58, 0.23, 1.98, 0.04, 0.07, 0.05, 0.13, 0.86, 0.49, 0.03, 0.01], "other_optical_frequencies_cm-1": [91, 97, 103, 124, 159, 160, 223, 242, 253, 302, 309, 323, 398, 415, 432, 498, 520, 601, 656, 735], "highest_polar_longitudinal_frequency_cm-1": 723}, "measured": ["Measured on BaMn0.5Ti0.5O3 (alloy, R-3m): static permittivity 45 (ceramic, at 5.75 GHz)."], "structure": {"cell": {"a": 5.694, "c": 27.866}, "sites": [["Ba", "6c", 0, 0, 0.1296], ["Ba", "6c", 0, 0, 0.2849], ["Mn", "3a", 0, 0, 0], ["Mn", "3b", 0, 0, 0.5], ["Ti", "6c", 0, 0, 0.4069], ["O", "18h", 0.1484, 0.8516, 0.4566], ["O", "18h", 0.1629, 0.8371, 0.039]], "relaxed_in": "r²SCAN+U (U = 1.7 eV on Mn and 1.4 eV on Ti)", "starting_structure": "a calculated one from the Materials Project"}, "ground_state": {"method": "r²SCAN+U", "program": "dft", "energy_above_hull_meV_per_atom": 26, "magnetic_order": "antiferromagnetic"}, "notes_on_the_results": {"notes": ["Those differ slightly, which adds to the error of any difference between the runs, and can by itself fail a check.", "Perturbation theory here doesn't take r²SCAN with spin, so the electronic permittivity is HSE06's, on the same structure. The field's k-mesh was a little too coarse. So HSE06's response is corrected by half of the change that PBEsol+U shows from that mesh to a converged one, since HSE06's electronic permittivity changed by about that share in our tests. Uncorrected, the mean electronic permittivity is 5.28.", "Of the 27.7 that the ions add to the mean permittivity, 8.69 comes from the vibration at 155 cm⁻¹ (kinetic energy 39% O, 34% Ba and 26% Mn), 8.53 from that at 267 cm⁻¹ (48% O, 40% Ti and 12% Mn) and 3.87 from that at 242 cm⁻¹ (65% O and 30% Ti). The lowest vibration that adds 0.1 or more is at 97 cm⁻¹ (80% Ba and 10% Mn), and adds 0.31. The polar vibrations' mean frequency, weighted by what each adds and taken over inverse squares, is 192 cm⁻¹.", "The lowest optical vibration's kinetic energy is 80% Ba and 13% O, and the highest one's 96% O.", "The structure's symmetry forbids piezoelectricity.", "For comparison, the crystal was relaxed again and calculated wholly in PBEsol, with a U of 3.9 eV on Mn. Its volume there is 2.0% smaller. Its gap on the k-mesh is then 1.55 eV. That gives a mean electronic permittivity of 6.47 and a static one of 30.8, with the lowest vibration at 88 cm⁻¹. That relaxation, and any run in PBEsol with phonons or Berry phases, count in this record's times, but not in its values.", "The remaining notes are on the crystal's structure and ground state.", "The crystal lies 26 meV per atom above another structure of this formula, one from our own calculations in space group R3m."]}, "run_times": {"this_property": ["r²SCAN+U finite-difference Γ-point phonons with their ground state (40 atoms, 32 k-points, spin-polarised): 21 min on 16 vCPUs (Intel Xeon).", "r²SCAN+U single point with Berry-phase polarisation, 37 runs (40 atoms, 45 k-points, spin-polarised): 13 s to 2.2 min each on 16 vCPUs, summing to 41 min.", "HSE06 single point (40 atoms, 12 k-points, spin-polarised): 95 s on 16 vCPUs (Intel Xeon).", "HSE06 DFPT permittivity and Born charges with their ground state (40 atoms, 12 k-points, spin-polarised): 68 min on 32 vCPUs (Intel Xeon).", "PBEsol+U single point (40 atoms, 16 k-points, spin-polarised): 33 s on 4 vCPUs (AMD EPYC).", "PBEsol+U single point, 2 runs (40 atoms, 80 k-points, spin-polarised): 25 to 51 s each on 16 vCPUs.", "PBEsol+U single point with band energies, 4 runs (40 atoms, 80 k-points, spin-polarised): from 21 s (bands at 10 k-points) to 79 s (bands at 73 k-points) on 16 vCPUs, summing to 3.3 min.", "PBEsol+U DFPT permittivity and Born charges with their ground state (40 atoms, 12 k-points, spin-polarised): 9.3 min on 16 vCPUs (Intel Xeon).", "PBEsol+U DFPT permittivity and Born charges with their ground state (40 atoms, 32 k-points, further k-points of its own for the field's response, spin-polarised): 3.5 min on 16 vCPUs (Intel Xeon).", "PBEsol+U relaxation (40 atoms, 16 k-points, spin-polarised, 7 steps): 24 s on 16 vCPUs (AMD EPYC).", "PBEsol+U DFPT Γ-point phonons, permittivity and Born charges with their ground state (40 atoms, 32 k-points, further k-points of its own for the field's response, spin-polarised): 3.2 min on 16 vCPUs (AMD EPYC).", "Together these used 59 vCPU-hours."]}}